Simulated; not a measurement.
{"formula": "KNa2PSe4", "space_group": "P-42_1c", "property": "refractive index and optical absorption", "method": {"name": "r²SCAN+rVV10 by independent particles, moved to HSE06's gap, without excitons, local fields, phonons or spin–orbit coupling", "program": "dft", "known_error": "In our tests on 54 crystals with direct gaps over 1.2 eV, it missed the refractive index measured below the gap by 3% on average, while Abbe numbers were about a quarter too high, and absorption near the edge was often only half the measured."}, "notes": ["The onsets share the error of HSE06's gap. In our tests on 150 semiconductors to which it gave 1 to 4 eV, HSE06 missed the measured gap by 0.3 eV on average, and was up to about 1 eV too narrow in ionic ones.", "The remaining notes are on the crystal's structure and ground state.", "The gap in r²SCAN+rVV10 is typically 20 to 30% too narrow, by our tests."], "structure": {"cell": {"a": 7.146, "c": 8.029}, "sites": [["K", "2a", 0, 0, 0], ["Na", "4d", 0, 0.5, 0.1004], ["P", "2b", 0, 0, 0.5], ["Se", "8e", 0.1551, 0.2067, 0.3468]], "relaxed_in": "r²SCAN+rVV10", "starting_structure": "a calculated one, made by putting other elements into a structure from the Materials Project or the Crystallography Open Database and relaxing it with the learned potential PET-OMat"}, "values": {"refractive_index_at_long_wavelengths": 2.17, "electronic_permittivity": 4.73, "refractive_index_at_589_nm": 2.28, "refractive_index_at_589_nm_by_polarisation": {"across c": 2.3, "along c": 2.25}, "birefringence_at_long_wavelengths": 0.04, "birefringence_at_589_nm": 0.047, "abbe_number": null, "onset_of_direct_absorption_at_1_per_μm_eV": 3.21, "onset_above_band_gap_eV": 0.92, "onset_of_direct_absorption_at_10_per_μm_eV": 4.05, "direct_absorption_at_589_nm_per_μm": 0, "efficiency_of_an_ideal_solar_cell_0.5_μm_thick_by_direct_absorption_percent": 3.5}, "ground_state": {"method": "r²SCAN+rVV10", "program": "dft", "energy_above_hull_meV_per_atom": 0, "magnetic_order": "none"}, "notes_on_the_results": {"notes": ["Every transition is moved up by 0.61 eV, which makes the least direct gap 2.29 eV, as in HSE06. That is also its band gap.", "The transition across r²SCAN+rVV10's least direct gap, at Γ, is forbidden or nearly so: its Kane energy 2|p|²/m is under 0.01 eV. The first transition at that point whose mean Kane energy is 1 eV or more lies 1.64 eV higher.", "Direct absorption that is under 1 per μm, but can still matter in a thick piece, begins at the least direct gap of 2.29 eV.", "Some polarisation reaches 1 per μm at 3.20 eV, and at 3.28 eV all of them do, a spread of 0.08 eV. By axis, it is first reached at 3.20 eV across c and 3.28 eV along c.", "Up to 9 eV, the mean ε₂, smoothed by 0.1 eV, has peaks of 7.0 at 5.9 eV and 7.4 at 7.9 eV.", "The mean index rises by 0.0950 from 656 to 486 nm, for an Abbe number of 13.5, which doesn't count, since the crystal absorbs at or near those wavelengths.", "Sunlight (AM1.5G) offers 9.1 mA/cm² above the band gap of 2.29 eV, of which a film 500 nm thick on a mirror, with no reflection at its front, absorbs 1.9. With only the radiative loss of a perfect absorber with that gap, a film's efficiency would be 3.5%."]}, "run_times": {"this_property": ["HSE06 single point (16 atoms, 32 k-points): 25 s on 16 vCPUs (Intel Xeon).", "r²SCAN+rVV10 single point with independent-particle optics (16 atoms, 48 k-points, 171 bands, k·p interpolation between the k-points): 2.2 min on 4 vCPUs (Intel Xeon).", "r²SCAN+rVV10 single point with independent-particle optics (16 atoms, 48 k-points, 1 k-point for the optics, 29 empty bands): 52 s on 4 vCPUs (Intel Xeon).", "Together these used 19 vCPU-minutes."]}}